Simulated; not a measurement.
{"fragment": "BC", "formula": "BC", "face": "Ir(111)", "about": "Part of a survey of atoms and small clusters of C, B, Si and P, some with N or O, which a precursor or co-reactant might leave in the thermal atomic layer deposition of Ir on itself. The slab was cut from the crystal at rev-vdW-DF2's lattice (a = 3.859 Å), and is 11.1 Å thick, with its lowest 67% of atoms held. In rev-vdW-DF2's tests of this slab with Cl, CO and an adatom, a finer k-mesh than the energies' moved an energy of adsorption by up to 0.02 eV (1.0%), a wider cell (where the site was the same) by 0.05 eV (2.3%), and more held layers by 0.06 eV (2.9%), where the percentages are of those energies' mean size.", "method": "Plane-wave PAW DFT. rev-vdW-DF2 made the structures and vibrations, from starts that learned potentials proposed, and r²SCAN+rVV10, optB88-vdW and RPBE are single points on those structures. optB88-vdW is close kin to rev-vdW-DF2, so their agreement shows little, and RPBE has no dispersion, so it binds large fragments too weakly. A star marks what is adsorbed. Each fragment is alone in its cell on a clean face, where a film that grows is crowded and rough. Energies are electronic, with no zero-point energy unless they say so. The slab is Ir96, with its lowest 64 atoms held, in a cell of 1.03 nm² by 25 Å, with a dipole correction. Its k-mesh is 2×2 shifted for structures and 3×3 shifted for energies, which are extrapolated from a Gaussian smearing of 0.2 eV. Each energy had a search for lower electronic states. rev-vdW-DF2's also tested for a magnet, and the other methods have spin only where it found one. Free molecules and solids were relaxed in rev-vdW-DF2 too, in cells and meshes of their own, and each method has one cutoff for them and the slab. Atoms count as bonded within 1.22 times the sum of their covalent radii plus 0.1 Å, and hollows of different stacking aren't told apart. Wavenumbers are with the slab held still, so by the reduced mass the stretch of a bond to one of its atoms is too low, by up to about half where that atom is much the lighter.", "search": "The learned potential PET-MAD relaxed 40 starts, which were made by docking it at random sites. It then tried 16 changes to the lowest. Another learned potential relaxed 48 more starts. DFT relaxed 2 of the proposed structures.", "known_errors": ["Against 9 binding energies of H, O and small molecules on Ru, Rh and Ir, derived from measurements, the mean absolute error was 0.33 eV (29% of the mean size) in rev-vdW-DF2, 0.49 (43%) in r²SCAN+rVV10, 0.33 (29%) in optB88-vdW and 0.29 (25%) in RPBE. In rev-vdW-DF2, all of them were too strong. RPBE's error is mostly that of NH₃ and two alkanes, which it binds too weakly or not at all. In rev-vdW-DF2, 7 differences between them of over 0.2 eV (0.61 on average) were 25% off, and 100% had the right sign. So rev-vdW-DF2 missed our pass mark (0.2 eV and 25%, with differences under 50% off and 85% right in sign). Trends between faces are barely tested. No measured case had a halogen, a precursor or a large ligand, or was on Mo or a compound.", "No measured case had B, Si, P, a bare cluster or a C–C scission, and the error in an energy of formation grows with each atom.", "A random 75 early fragments were searched again, about three times as hard and from another seed. In rev-vdW-DF2 that found a state over 0.1 eV lower (3% of a mean formation energy) in 6 of them, by at most 0.8 eV. The larger ones among them had had about 50 to 65 starts on PET-MAD, where later ones have 112."], "formation_energy_eV": {"reaction": "BH3(g) + CH4(g) → BC* + 3.5 H2(g)", "rev-vdW-DF2": 0.27, "r²SCAN+rVV10": 0.23, "optB88-vdW": 0.5, "RPBE": 0.86, "range": "0.63 eV, 135% of their mean size (0.27 eV without RPBE)", "signs": "agree"}, "in_rev-vdW-DF2": {"bonded": "B to 3 Ir; C to 3 Ir", "bonds_to_the_slab_Å": {"B1–Ir(s)": [2.05, 2.13, 2.14], "C2–Ir(s)": [1.97, 2.1, 2.12]}, "own_bonds_Å": {"B1–C2": 1.53}, "bader_charge_e": -0.25, "bader_charges_e": {"B1": 0.81, "C2": -1.06}, "work_function_eV": {"clean": 5.75, "with_it": 5.71}, "d_band_centre_of_the_bonded_atoms_when_clean_eV": -2.13, "largest_move_of_a_slab_atom_Å": 0.17, "wavenumbers_cm-1": "345 381 408 502 579 1022", "poses_and_their_eV_above_it_on_the_structures_mesh": [["B to 3 Ir; C to 3 Ir", 0.0], ["B to 3 Ir; C to 3 Ir", 0.04]], "structure_Å": "B1 0.00 0.00 1.37; C2 -0.03 -1.53 1.32; Ir(s) -1.52 -0.75 0.06; Ir(s) 1.48 -0.78 0.05; Ir(s) -0.02 1.64 0.13; Ir(s) -0.01 -3.12 0.17"}, "run_times": ["a search for a fragment's poses with the learned potential PET-MAD (98 atoms): 160 s on 16 vCPUs (Intel Xeon).", "relaxations with a learned potential, and not DFT (98 atoms): 5 s on one shared H100.", "rev-vdW-DF2 relaxation of a slab, 3 runs (96 to 98 atoms): 58 to 81 s each on 16 vCPUs (AMD EPYC).", "rev-vdW-DF2 single point on a slab, with a search for lower electronic states, 3 runs (96 to 98 atoms): 31 to 459 s each on 16 vCPUs (AMD EPYC).", "r²SCAN+rVV10 single point on a slab, with a search for lower electronic states, 2 runs (96 to 98 atoms): 200 to 344 s each on 16 vCPUs (AMD EPYC, Intel Xeon).", "optB88-vdW single point on a slab, with a search for lower electronic states, 2 runs (96 to 98 atoms): 49 to 127 s each on 16 vCPUs (AMD EPYC).", "RPBE single point on a slab, with a search for lower electronic states, 2 runs (96 to 98 atoms): 50 to 59 s each on 16 vCPUs (AMD EPYC).", "rev-vdW-DF2 force constants of an adsorbate by finite differences in the DFT code (98 atoms): 277 s on 16 vCPUs (AMD EPYC)."]}